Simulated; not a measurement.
{"formula": "NaNbAs2O7", "space_group": "P1", "property": "spin–orbit splittings at the band edges", "method": {"name": "r²SCAN with spin–orbit coupling", "program": "dft", "known_error": "In our tests on 11 semiconductors with no atom heavier than tellurium, r²SCAN's split-off energies were typically 5% under the measured ones (in Carrier and Wei, arXiv:cond-mat/0403409), while its gaps are usually too narrow, and its spin splittings have had only one test against measurement (Sakano et al., arXiv:1205.3005)."}, "notes": ["The bands, and so the gap, were made self-consistent with spin–orbit coupling, with no atom moved.", "Coordinates of k are in the reciprocal axes of the conventional cell.", "The remaining notes are on the crystal's structure and ground state.", "In a wide-gap oxide of Ti, V, Nb, Ta, Mo or W, the gap in r²SCAN is typically 0 to 15% below the measured edge of absorption, by our tests."], "caution": "The crystal's structure or ground state is in some doubt; see the notes after the results.", "values": {"r²SCAN_gap_without_the_coupling_eV": 3.44, "r²SCAN_gap_with_the_coupling_eV": 3.44, "valence_top_at": "near k = (0.26, 0.39, −0.31)", "conduction_bottom_at": "near k = (0.46, 0, −0.04)", "valence_spin_splitting_meV": 3, "conduction_spin_splitting_meV": 7, "conduction_spin_splitting_coefficient_α_eV_Å": "under 0.05"}, "structure": {"cell": {"a": 5.2, "b": 5.15, "c": 6.555, "alpha": 103.32, "beta": 112.65, "gamma": 98.33}, "sites": [["Na", "1a", 0, 0, 0], ["Nb", "1a", 1.0123, 0.3228, 0.6015], ["As", "1a", 0.392, 0.8164, 0.4713], ["As", "1a", 0.5946, 0.5077, 0.1095], ["O", "1a", 0.1791, 0.0215, 0.3913], ["O", "1a", 0.3209, 0.6509, 0.6432], ["O", "1a", 0.3283, 0.2465, 0.8636], ["O", "1a", 0.324, 0.5571, 0.2241], ["O", "1a", 0.7627, 0.3022, 0.2761], ["O", "1a", 0.7473, -0.0259, 0.5898], ["O", "1a", 0.8919, 0.5364, 0.7695]], "relaxed_in": "r²SCAN", "starting_structure": "a calculated one from the Alexandria database"}, "ground_state": {"method": "r²SCAN", "program": "dft", "energy_above_hull_meV_per_atom": 29, "magnetic_order": "none"}, "notes_on_the_results": {"notes": ["Without the coupling, neither edge is a threefold level that lies clear of the other bands, so no split-off energy is given.", "Spins at the valence edge: the band's two branches lie 3.5 meV apart. The edge is a valley away from the k-points at which time reversal makes them meet, so it has no linear coefficient.", "Spins at the conduction edge: the band's two branches lie 6.5 meV apart. The edge lies 0.087 Å⁻¹ from the zone-boundary point k = (0.5, 0, 0), where time reversal makes them meet, and 2.5 meV lower than the band there. Near that point they have no splitting that is linear in k, or one with a coefficient under 0.05 eV Å. The fit gives about 0.041, which is too small to be resolved here.", "The remaining notes are on the crystal's structure and ground state.", "The crystal's relaxation moved far from the starting structure."]}, "run_times": {"this_property": ["r²SCAN+SOC single point with band energies (11 atoms, 72 k-points, with a search for the band edges over many further k-points): 45 s on 16 vCPUs (Intel Xeon)."]}}